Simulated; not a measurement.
{"formula": "BaSr2Cu3O6", "space_group": "P4/mmm", "property": "magnetic moments under pressure", "method": {"name": "r²SCAN, from cells of slightly less and more volume with the shape and atoms relaxed, at 0 K", "program": "dft", "known_error": "In our tests of r²SCAN on three strongly magnetic metals, the net moment's fall with pressure was within 12% of the measured one in two of them, but three times too small in YFe₂, and in 29 crystals whose d ln m/d ln V was 1 or more, another meta-GGA found no magnetic order in half, and typically differed by a factor of two in the rest."}, "notes": ["The remaining notes are on the crystal's structure and ground state.", "Without a U, r²SCAN can turn an insulating oxide or halide with moments into a metal.", "r²SCAN can give a metal moments that are too large, or that the real one lacks, and can choose the wrong order."], "caution": "The crystal's structure or ground state is in some doubt; see the notes after the results.", "values": {"log_moment_slope_with_log_volume": 6.7, "hydrostatic_bulk_modulus_GPa": 87.3}, "structure": {"cell": {"a": 3.814, "c": 12.267}, "sites": [["Ba", "1a", 0, 0, 0], ["Sr", "2g", 0, 0, 0.3051], ["Cu", "1d", 0.5, 0.5, 0.5], ["Cu", "2h", 0.5, 0.5, 0.1691], ["O", "2h", 0.5, 0.5, 0.3562], ["O", "4i", 0, 0.5, 0.1601]], "relaxed_in": "r²SCAN", "starting_structure": "a calculated one from the Alexandria database"}, "ground_state": {"method": "r²SCAN", "program": "dft", "energy_above_hull_meV_per_atom": 94, "magnetic_order": "antiferromagnetic", "kind_of_order_is_decided_in_this_method": false}, "notes_on_the_results": {"notes": ["With 2% less and more volume (steps of 0.02 in ln V), and the shape and atoms relaxed, in the same magnetic order, the pressure changes by +1.82 and −1.67 GPa, which is a bulk modulus of 87.3 GPa. Each 1% of volume changes a by 0.32% and c by 0.36%.", "The integral of the spin density's size, which is 0.09 μB per atom, changes by −14.54% when squeezed and by +12.27% when stretched, so d ln m/d ln V is 6.70.", "The remaining notes are on the crystal's structure and ground state.", "The magnetic order is undecided, since the lowest states are too close to rank with confidence."]}, "run_times": {"this_property": ["r²SCAN relaxation in a fixed cell, 5 runs (24 atoms, 243 k-points, spin-polarised): from 14 s (2 steps) to 1.7 min (5 steps) on 16 vCPUs, summing to 5.2 min."]}}